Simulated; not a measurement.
{"formula": "PbSe", "space_group": "Fm-3m", "property": "a dopant's or impurity's charge states, levels and formation energy", "of": {"defect": "Cd on Pb's site"}, "series": ["Guests on Pb's site in PbSe (Fm-3m)", "Cd on Pb's site in different crystals"], "results": {"r²SCAN+rVV10": {"method": {"name": "r²SCAN+rVV10 supercell at one k-point, searched from several starting structures in PBEsol, corrected for its size, and set against HSE06's band edges, with the energies of the states that are stable or nearly so from a larger supercell of 128 atoms at four k-points", "program": "VASP 6.6.1 for the supercells and the alignment of the band edges, and our DFT code for the host's permittivities, gap in HSE06 and competing phases, with our own scripts for the search, the relaxations and the size correction", "known_error": "As it's run here, against 16 measured levels of s and p elements on a site (12 in Si or Ge), this method was 0.09 eV off on average, or 7% of the gap (34% at worst), where guessing mid-gap is 31% off. That passed our mark. It gave no value for 2 more. For impurities of all sorts it missed our pass mark in Ge, since it lacked over a fifth of the levels and it often mistook the change from one guest to another: 29 levels were 24% of the gap off on average, and mostly too high. The tests of the method as it's run here weren't blind: the calculation, and our rules for which values count, were refined after results on those cases had been seen, though nothing was fitted to them. Formation energies were checked only for 8 interstitial 3d metals in Si, and were 0.43 eV (16%) from measured ones on average, and mostly too low.", "formation_energies": "They are VASP's, all lowered by 0.03 eV, which is our DFT code's difference from it on single points at a charge of 0, each with its own elements. That is because VASP's PAW files here are lighter."}, "values": {"host_band_gap_in_HSE06_eV": 0.72, "stable_charges": [0], "transition_levels": [], "formation_energy_with_fermi_level_at_valence_band_top_eV": {"0": 0.3}, "formation_energy_with_fermi_level_in_mid_gap_eV": 0.3, "growth_for_these_energies": {"favours_the_defect": "most", "chemical_potentials_from_elements_at_0_K_eV": {"Cd": -0.12, "Pb": 0.0}, "in_equilibrium_with": ["solid CdSe from the Materials Project"]}}, "bader_charges": {"method": "Bader's partition of r²SCAN+rVV10's density in our DFT code, on VASP's structures and spins, in units of e. They are usually much smaller than formal charges.", "by_the_cell's_charge": {"0": {"guest": 0.89, "atom_that_it_replaces": 0.96, "nearest_neighbours": [{"element": "Se", "count": 6, "mean_charge": -0.94, "in_the_perfect_crystal": -0.96}]}}}, "second_code": {"method": "Our DFT code repeated the stable states in r²SCAN+rVV10 as single points on VASP's structures and spins, with its own PAW files and its own energies of the elements. It then searched each for a lower electronic state, with the spin free and the atoms held. The structures, the band edges, any change in a larger supercell and any hydrogen-like estimate are taken from the first calculation, so those aren't checked.", "formation_energy_from_the_elements_in_mid_gap": {"VASP_eV": 0.21, "dft_eV": 0.18, "difference_as_percent": -11.9}, "search_by_charge": {"0": "It found no state more than 0.05 eV lower."}}}, "HSE06": {"method": {"name": "HSE06 supercell at one k-point, with the atoms relaxed from where r²SCAN+rVV10 left them after a search in PBEsol, and corrected for its size, with r²SCAN+rVV10's changes of energy in a larger supercell of 128 atoms at four k-points", "program": "Our DFT code, after the semilocal runs in VASP 6.6.1, with our own scripts for the search, the relaxations and the size correction", "known_error": "As it's run here, against 18 measured levels of s and p elements on a site (13 in Si or Ge), this method was 0.08 eV off on average, or 9% of the gap (36% at worst), and mostly too high, where guessing mid-gap is 32% off. That passed our mark. For impurities of all sorts it missed our pass mark in Ge, since it lacked over a fifth of the levels and it often mistook the change from one guest to another: 30 levels were 24% of the gap off on average, and mostly too high. The tests of the method as it's run here weren't blind: the calculation, and our rules for which values count, were refined after results on those cases had been seen, though nothing was fitted to them."}, "values": {"host_band_gap_eV": 0.72, "stable_charges": [0], "transition_levels": []}, "second_code": {"method": "For a random sample, VASP repeated this study in HSE06 with its own PAW files, from the same structures of r²SCAN's, which it relaxed. It shares the host's gap, the step from the supercell's k-point to the valence-band top, the permittivity and r²SCAN's changes in a larger supercell. It tried only the spins that r²SCAN had, and made no search for a lower state.", "formation_energy_from_the_elements_in_mid_gap": {"dft_eV": 0.1, "VASP_eV": 0.14, "difference_as_percent": 36.3}, "result": "Neither code has a settled deep level."}}, "DD-RSH-CAM": {"method": {"name": "DD-RSH-CAM supercell at one k-point, with the atoms relaxed from where r²SCAN+rVV10 left them after a search in PBEsol, and corrected for its size, with r²SCAN+rVV10's changes of energy in a larger supercell of 128 atoms at four k-points", "program": "Our DFT code, after the semilocal runs in VASP 6.6.1, with our own scripts for the search, the relaxations and the size correction", "known_error": "As it's run here, against 16 measured levels of s and p elements on a site (13 in Si or Ge), this method was 0.10 eV off on average, or 10% of the gap (42% at worst), and mostly too high, where guessing mid-gap is 31% off. That passed our mark. It gave no value for 2 more. For impurities of all sorts it missed our pass mark in Ge, since it lacked over a fifth of the levels and it often mistook the change from one guest to another: 30 levels were 23% of the gap off on average, and mostly too high. The tests of the method as it's run here weren't blind: the calculation, and our rules for which values count, were refined after results on those cases had been seen, though nothing was fitted to them."}, "values": {"host_band_gap_eV": 0.54, "stable_charges": [0], "transition_levels": []}, "second_code": {"method": "For a random sample, VASP repeated this study in DD-RSH-CAM with its own PAW files, from the same structures of r²SCAN's, which it relaxed. It shares the host's gap, the step from the supercell's k-point to the valence-band top, the permittivity and r²SCAN's changes in a larger supercell. It tried only the spins that r²SCAN had, and made no search for a lower state.", "result": "Neither code has a settled deep level."}}}, "agreement": "The functionals r²SCAN+rVV10, HSE06 and DD-RSH-CAM agree that this defect stays neutral, with no donor or acceptor level. These results aren't independent: the hybrids start from r²SCAN+rVV10's structures and spins, or from each other's, and try no other charge, and r²SCAN+rVV10 takes HSE06's band edges.", "formation_energy_from_the_elements_in_mid_gap": {"about": "The guest comes from its element at 0 K, and any atom that it replaces returns to its own, so no compound limits their chemical potentials. The Fermi level is in the middle of HSE06's gap, and each method has its own lowest charge there. The elements have r²SCAN's structures and magnetic orders in each method, but for weak moments and moves worth under 0.05 eV, and any change that r²SCAN found in a larger supercell is added in each. Unless it's noted otherwise, the r²SCAN and rev-vdW-DF2 values are VASP's, shifted by our DFT code's difference from it on single points in r²SCAN. The HSE06 value comes from the same code and supercells as its levels, with no dispersion forces. The rev-vdW-DF2 value comes from single points in VASP on r²SCAN's structures and spins, at each charge within 0.5 eV of the lowest in r²SCAN. HSE06's and rev-vdW-DF2's formation energies haven't been checked against measurements.", "r²SCAN+rVV10": {"program": "VASP, shifted towards our DFT code", "charge": 0, "energy_eV": 0.18}, "HSE06": {"program": "our DFT code", "charge": 0, "energy_eV": 0.1, "by_charge_with_fermi_level_at_valence_band_top_eV": {"0": 0.1}}, "rev-vdW-DF2": {"program": "VASP, shifted towards our DFT code", "charge": 0, "energy_eV": 0.22}, "agreement": {"on_the_sign": "too near zero to tell", "spread_eV": 0.12, "spread_as_percent_of_the_mean_size": 72}}, "explaining_quantities": {"about": "These are for the first supercell, and the charges that came out stable, except those whose energy is only an estimate. Each functional relaxes from the last one's structure, and stops once it's predicted to gain under 8 meV more (16 in r²SCAN, after its first step), so distances may be a few hundredths of an Å off its own minimum, or still the last one's. One k-point can split bonds that should be equal, by as much as 6% for a soft centre in a narrow gap, and so a splitting of that size doesn't show a real distortion. A guest's move off its site may be false too. Orbitals are Kohn–Sham ones at the supercell's one k-point, which misses the band edges, and count from that functional's own valence-band top with no correction for the cell's charge, so they aren't transition levels. The nearest atoms needn't all be bonded.", "host_band_edges_on_r²SCAN+rVV10's_structure_with_the_mean_potentials_aligned": {"r²SCAN+rVV10": {"valence_band_top_eV": 0.0, "conduction_band_bottom_eV": 0.57}, "HSE06": {"valence_band_top_eV": -0.12, "conduction_band_bottom_eV": 0.6}}, "host_static_permittivity_in_r²SCAN_principal_values": [215.4, 215.4, 215.4], "r²SCAN+rVV10": {"moments_and_shares": "within VASP's atomic spheres", "nearest_atoms_of_the_replaced_atom_Å": {"Se": [3.07, 3.07, 3.07, 3.07, 3.07, 3.07]}, "by_charge": {"0": {"no_atom_moved_in_this_functional": true, "nearest_atoms_Å": {"Se": [2.88, 2.91, 2.92, 2.93, 2.93, 2.96]}, "guest_off_its_site_Å": 0.02, "largest_move_of_a_host_atom_Å": 0.18, "the_cell's_moment_μB": 0, "highest_filled_orbital": {"eV": -0.36, "percent_on_the_guest": 0}, "lowest_empty_orbital": {"eV": 0.93, "percent_on_the_guest": 0}}}}, "HSE06": {"moments_and_shares": "Hirshfeld's and Voronoi's, in our DFT code", "nearest_atoms_of_the_replaced_atom_Å": {"Se": [3.07, 3.07, 3.07, 3.07, 3.07, 3.07]}, "by_charge": {"0": {"no_atom_moved_in_this_functional": true, "nearest_atoms_Å": {"Se": [2.88, 2.91, 2.92, 2.93, 2.93, 2.96]}, "guest_off_its_site_Å": 0.02, "largest_move_of_a_host_atom_Å": 0.18, "the_cell's_moment_μB": 0, "highest_filled_orbital": {"eV": -0.42, "percent_on_the_guest": 0}, "lowest_empty_orbital": {"eV": 1.1, "percent_on_the_guest": 0}}}}, "DD-RSH-CAM": {"moments_and_shares": "Hirshfeld's and Voronoi's, in our DFT code", "nearest_atoms_of_the_replaced_atom_Å": {"Se": [3.07, 3.07, 3.07, 3.07, 3.07, 3.07]}, "by_charge": {"0": {"nearest_atoms_Å": {"Se": [2.9, 2.93, 2.93, 2.94, 2.95, 2.97]}, "guest_off_its_site_Å": 0.02, "largest_move_of_a_host_atom_Å": 0.16, "the_cell's_moment_μB": 0, "highest_filled_orbital": {"eV": -0.44, "percent_on_the_guest": 0}, "lowest_empty_orbital": {"eV": 0.92, "percent_on_the_guest": 0}}}}}, "structure": {"host": {"relaxed_in": "r²SCAN+rVV10", "relaxed_by": "our DFT code", "cell": {"a": 6.141}, "sites": [["Pb", "4a", 0, 0, 0], ["Se", "4b", 0.5, 0.5, 0.5]], "starting_structure": "a measured one from the Crystallography Open Database"}, "defect_in_r²SCAN+rVV10": {"supercell_vectors_Å": [[9.211, 0.0, -9.211], [0.0, 9.211, -9.211], [9.211, 9.211, 0.0]], "the_16_nearest_atoms_from_the_guest_by_charge_Å": {"0": [["Se", 0.0, 2.88, -0.02], ["Se", -0.01, -2.91, -0.02], ["Se", 0.02, -0.02, 2.92], ["Se", 2.93, -0.02, -0.01], ["Se", -2.93, -0.02, -0.03], ["Se", -0.02, -0.02, -2.96], ["Pb", -3.04, -0.02, 3.03], ["Pb", 0.01, 3.06, 3.03], ["Pb", -3.04, 3.05, -0.02], ["Pb", 3.04, -0.02, -3.06], ["Pb", 3.05, 3.06, -0.01], ["Pb", 0.0, 3.05, -3.06], ["Pb", 0.01, -3.08, 3.04], ["Pb", 3.05, -3.08, -0.01], ["Pb", -3.05, -3.08, -0.02], ["Pb", 0.0, -3.08, -3.06]]}}}, "notes": {"on all the methods": ["Charges from +2 to −2 were calculated, in a supercell of 54 atoms whose images lie 13.0 Å apart. There, at one mean-value k-point, away from Γ, VASP relaxed 20 defect structures with PBEsol, and then, with r²SCAN+rVV10, the best at each charge that the defect held. A relaxation stops, often at its first step in the second functional, once it is predicted to gain under 4 meV more in the first or 8 meV in the second (16 after its first step), and that gain is counted. One that runs out of steps may have up to 50 meV left. The size correction (after Kumagai and Oba) uses a static permittivity of over 200. Of the structures in PBEsol, 4 began from random distortions, at a charge of 0. Where PBEsol left other forms near the best there, the lowest few were relaxed in r²SCAN+rVV10 too. That stage found no clearly lower state that is counted.", "An electron that might trap itself beside it wasn't sought.", "Only the nearest neighbours are listed, so longer bonds may be left out.", "Every value leaves out spin–orbit coupling, which in r²SCAN+rVV10 narrows the host's gap by 0.54 eV (95%).", "The host was relaxed with its symmetry kept. On a coarser k-mesh that both codes took, VASP's gap with the supercell's PAW files differs from our DFT code's in HSE06 by +0.020 eV (+2.7%), and in DD-RSH-CAM by +0.061 eV (+11.4%). The conduction-band bottom is set by our DFT code's gap, so depths below it from VASP's cells would change by as much against VASP's own.", "DD-RSH-CAM's share of exact exchange comes from the electronic permittivity in r²SCAN, and wasn't made self-consistent. Fitted to the screening in the random-phase approximation on r²SCAN's bands, its inverse range is 1.19 Å⁻¹.", "Spin–orbit coupling closes the host's gap in r²SCAN, or nearly does, and may invert its bands, so that gap's change may understate how far the edges move.", "The search can still miss a lower structure. In 91 settled defects of a random sample, twelve further random starting structures at each charge that they held lowered the least energy at some Fermi level by over 0.1 eV in 11, in r²SCAN's first supercell. The median of those falls was 0.4 eV (17% of the gap), and the largest 1.9 eV. Counting unstable charges too, 27 of 424 states fell by over 0.1 eV. This record's values include no such further random structures.", "To scale any error here, 0.1 eV is 14% of this crystal's gap in HSE06. The tests and other runs of ours that the methods' notes cite mostly used earlier builds of the programs."], "on r²SCAN+rVV10": ["Aligned by the mean electrostatic potential, HSE06's valence-band top lies 0.12 eV below r²SCAN+rVV10's, and its conduction-band bottom 0.03 eV above r²SCAN+rVV10's, whose gap is 0.57 eV with the supercell's settings. Unless it is said below, a deep level stays put while those edges move, so its depth changes by that edge's shift.", "With r²SCAN+rVV10, VASP also relaxed the states that are stable or nearly so in a larger supercell, of 128 atoms whose images lie 17.4 Å apart, and corrected them likewise. That changed their energies by +0.08 eV at 0. In that cell they and the perfect crystal were last relaxed with four k-points in place of one, which by itself changed their energies by up to 0.02 eV. The results include those changes, while the structures are the first cell's. Any other charge takes the change of the nearest one that was repeated. Counting from the valence-band top, the first cell alone gave no level in the gap.", "The defect is neutral at every Fermi level, with no level in the gap.", "At a charge of 0, it has 6 Se at 2.88 to 2.96 Å, where Pb had 6 Se at 3.07 Å.", "With the Fermi level at the valence-band top, the formation energy is 2.07 eV at a charge of +2. By these runs that charge is never stable, and in a larger cell the defect may not keep it.", "The chemical potentials rest on energies at 0 K in r²SCAN+rVV10, by our DFT code, of the elements, the host and any competing phases, each relaxed within its symmetry and searched for lower magnetic states in small cells. Those phases were picked from lists of known and predicted crystals by earlier calculations and learned potentials' estimates, so one may have been missed. Unmeasured cells that seem to be only the host with a little of the guest weren't counted.", "The formation energy depends only on the difference between the two chemical potentials, and other pairs may give the same."], "on HSE06": ["Our DFT code then relaxed the perfect cell and two of the defect's structures in HSE06, on the same lattice but without dispersion forces. The perfect cell's atoms hardly moved. The valence-band top is the perfect cell's highest level, moved by HSE06's step from its k-point to the true top, and the gap of 0.7 eV is HSE06's by our DFT code.", "At each structure's end our DFT code searched for a lower electronic state, with the net spin free. The atoms were held in that search, so it can miss a state that is lower only once they have moved. For the states that count it found none more than 0.03 eV lower.", "With r²SCAN+rVV10, VASP also relaxed the states that are stable or nearly so in a larger supercell, of 128 atoms whose images lie 17.4 Å apart, and corrected them likewise. That changed their energies by +0.08 eV at 0. In that cell they and the perfect crystal were last relaxed with four k-points in place of one, which by itself changed their energies by up to 0.02 eV. HSE06 wasn't run in that cell, and its energies at those charges are given the same changes. Any other charge takes the change of the nearest one that was repeated.", "The defect is neutral at every Fermi level, with no level found in the gap. No positive state was found to be stable in the gap. No negative state was found to be stable in the gap.", "Counting from the valence-band top, the study from r²SCAN+rVV10's energies, in the same gap, has no level in the gap.", "At a charge of 0, it has 6 Se at 2.88 to 2.96 Å, where Pb had 6 Se at 3.07 Å.", "The defect's own relaxation in HSE06 gained 0.02 eV at +2 and 0.00 eV at 0."], "on DD-RSH-CAM": ["Our DFT code then relaxed the perfect cell and two of the defect's structures in DD-RSH-CAM, on the same lattice but without dispersion forces. The perfect cell's atoms hardly moved. The valence-band top is the perfect cell's highest level, moved by DD-RSH-CAM's step from its k-point to the true top, and the gap of 0.5 eV is DD-RSH-CAM's by our DFT code. DD-RSH-CAM's share of exact exchange falls from 100% at short range to 6% at long range, which is the inverse of the crystal's electronic permittivity, and is half way between at 0.4 Å.", "At each structure's end our DFT code searched for a lower electronic state, with the net spin free. The atoms were held in that search, so it can miss a state that is lower only once they have moved. For the states that count it found none more than 0.03 eV lower.", "With r²SCAN+rVV10, VASP also relaxed the states that are stable or nearly so in a larger supercell, of 128 atoms whose images lie 17.4 Å apart, and corrected them likewise. That changed their energies by +0.08 eV at 0. In that cell they and the perfect crystal were last relaxed with four k-points in place of one, which by itself changed their energies by up to 0.02 eV. DD-RSH-CAM wasn't run in that cell, and its energies at those charges are given the same changes. Any other charge takes the change of the nearest one that was repeated.", "The defect is neutral at every Fermi level, with no level found in the gap. No positive state was found to be stable in the gap. No negative state was found to be stable in the gap.", "Counting from the valence-band top, the study from r²SCAN+rVV10's energies, in HSE06's gap of 0.7 eV, has no level in the gap.", "At a charge of 0, it has 6 Se at 2.90 to 2.97 Å, where Pb had 6 Se at 3.07 Å.", "The defect's own relaxation in DD-RSH-CAM gained 0.01 eV at +2 and 0.00 eV at 0."]}, "run_times": ["HSE06 single point, with a search for lower states, in our DFT code (54 atoms): 208 s on 8 vCPUs (AMD EPYC).", "HSE06 relaxation, with a search for lower states, in our DFT code, 3 runs (54 atoms): 107 to 284 s each on 8 vCPUs (AMD EPYC).", "HSE06 band edges of the host in our DFT code (2 atoms): 6 s on 16 vCPUs (AMD EPYC).", "DD-RSH-CAM single point, with a search for lower states, in our DFT code (54 atoms): 393 s on 8 vCPUs (AMD EPYC).", "DD-RSH-CAM relaxation, with a search for lower states, in our DFT code, 3 runs (54 atoms): 129 to 386 s each on 8 vCPUs (AMD EPYC).", "DD-RSH-CAM band edges of the host in our DFT code (2 atoms): 6 s on 16 vCPUs (AMD EPYC).", "HSE06 single point of a reference in our DFT code, 2 runs (1 to 2 atoms): 15 to 17 s each on 8 vCPUs (AMD EPYC).", "r²SCAN+rVV10 single point, with a search for lower states, in our DFT code, 2 runs (54 atoms): 60 to 110 s each on 8 vCPUs (AMD EPYC, Intel Xeon).", "r²SCAN+rVV10 single point of a reference in our DFT code, 2 runs (1 to 2 atoms): 4 s each on 8 vCPUs (AMD EPYC)."]}